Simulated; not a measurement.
{"series": "MoH2Cp2* → MoH2(Cp)* + (Cp)* (Cp is cyclopentadienyl, C5H5) on Mo(110)", "what_changes": "the layer that covers the face", "about": "These values are gathered from the members' own records, and the series may have further members that aren't given here. A pair of members is compared in the methods that have both. The methods disagree on it if two put it in opposite orders, each by more than any stated margin, and it's otherwise too close to tell if one is within that margin. Signs are counted likewise. A percentage is null where the mean size is within the margin. Agreement between methods doesn't show that they're right.", "quantities": [{"quantity": "the top above the free molecule, in eV", "methods_and_checks": ["Plane-wave PAW DFT. rev-vdW-DF2 made the structures and vibrations, from starts that learned potentials proposed, and r²SCAN+rVV10, optB88-vdW and RPBE are single points on those structures. optB88-vdW is close kin to rev-vdW-DF2, so their agreement shows little. RPBE has no dispersion, so it binds large fragments too weakly, to the slab and to each other. A star marks what is adsorbed. Energies are electronic, with no zero-point energy unless they say so. PET-MAD ran with D3 dispersion. A covered cell keeps its whole layer, and no barrier to getting through that is counted. Against 15 barriers of small molecules on Ru, Rh, Ir and NiAl, derived from measurements (three are those of functionals that match molecular beams, one of them RPBE), the mean absolute error was 0.41 eV (46% of the mean size) in rev-vdW-DF2, 0.50 (55%) in r²SCAN+rVV10, 0.35 (39%) in optB88-vdW and 0.16 (18%) in RPBE. On average rev-vdW-DF2 put the 7 from the gas 0.56 eV (77%) too low, the 5 splittings on the surface 0.29 eV (31%) too low and the 3 recombinations 0.28 eV (22%) too high. In rev-vdW-DF2, 29 differences between them of over 0.2 eV (0.87 on average) were 58% off, and 86% had the right sign. So rev-vdW-DF2 missed our pass mark (0.2 eV and 25%, with differences under 50% off and 85% right in sign). RPBE met it. Trends between faces are barely tested. No measured case had a halogen, a precursor or a large ligand, or was on Mo or a silicide. That check is of clean faces. Among spectators only two values were checked, water's binding among O on Ru and CO's barrier to burning among O on Rh (with 0.44 of a layer, against the measured 0.5), and the mean absolute error was 0.18 eV (20% of the mean size) in rev-vdW-DF2, 0.33 (37%) in r²SCAN+rVV10, 0.18 (21%) in optB88-vdW and 0.27 (30%) in RPBE. These are too few for a pass."], "members": [{"member": "none", "rev-vdW-DF2": -4.31, "r²SCAN+rVV10": -4.72, "optB88-vdW": -4.15, "RPBE": -2.17}, {"member": "(Cp)*, 2 in the cell, or 1.1 a nm² (Cp is cyclopentadienyl, C5H5)", "note": "Its own record lists doubts.", "rev-vdW-DF2": -4.11, "r²SCAN+rVV10": -4.5, "optB88-vdW": -3.96, "RPBE": -1.71}, {"member": "(Cp)*, 3 in the cell, or 1.7 a nm² (Cp is cyclopentadienyl, C5H5)", "note": "Its own record lists doubts.", "rev-vdW-DF2": -3.86, "r²SCAN+rVV10": -4.28, "optB88-vdW": -3.73, "RPBE": -1.11}, {"member": "H*, 8 in the cell, or 4.6 a nm²", "note": "Its own record lists doubts.", "rev-vdW-DF2": -4.23, "r²SCAN+rVV10": -4.6, "optB88-vdW": -4.07, "RPBE": -2.08}, {"member": "NH*, 8 in the cell, or 4.6 a nm²", "note": "Its own record lists doubts.", "rev-vdW-DF2": -3.59, "r²SCAN+rVV10": -3.9, "optB88-vdW": -3.47, "RPBE": -1.37}, {"member": "O*, 12 in the cell, or 6.8 a nm²", "note": "Its own record lists doubts.", "rev-vdW-DF2": -3.65, "r²SCAN+rVV10": -4.05, "optB88-vdW": -3.48, "RPBE": -1.26}, {"member": "CO*, 18 in the cell, or 10.3 a nm²", "note": "Its own record lists doubts.", "rev-vdW-DF2": -1.65, "r²SCAN+rVV10": -2.3, "optB88-vdW": -1.25, "RPBE": 2.88}, {"member": "H*, 20 in the cell, or 11.4 a nm²", "note": "Its own record lists doubts.", "rev-vdW-DF2": -3.39, "r²SCAN+rVV10": -3.75, "optB88-vdW": -3.2, "RPBE": -1.05}, {"member": "NH*, 20 in the cell, or 11.4 a nm²", "note": "Its own record lists doubts.", "rev-vdW-DF2": 1.05, "r²SCAN+rVV10": 0.92, "optB88-vdW": 0.96, "RPBE": 3.02}, {"member": "O*, 20 in the cell, or 11.4 a nm²", "note": "Its own record lists doubts. ", "rev-vdW-DF2": -2.0, "r²SCAN+rVV10": -2.41, "optB88-vdW": -1.97, "RPBE": 0.42}], "agreement": {"margin": 0.05, "all methods but RPBE": {"on_each_member's_sign": {"agree": 10, "disagree": 0}, "on_each_pair's_order": {"agree": 44, "disagree": 0, "too_close_to_tell": 1}}, "all methods": {"on_each_member's_sign": {"agree": 8, "disagree": 2}, "on_each_pair's_order": {"agree": 42, "disagree": 3}}, "r²SCAN+rVV10 against rev-vdW-DF2": {"on_each_member's_sign": {"agree": 10, "disagree": 0}, "on_each_pair's_order": {"agree": 45, "disagree": 0}, "mean_difference": -0.385, "mean_absolute_difference_as_percent_of_the_mean_size": 12.1, "mean_absolute_difference_in_changes_between_members_as_percent_of_their_mean_size": 7.4}, "optB88-vdW against rev-vdW-DF2": {"on_each_member's_sign": {"agree": 10, "disagree": 0}, "on_each_pair's_order": {"agree": 44, "disagree": 0, "too_close_to_tell": 1}, "mean_difference": 0.142, "mean_absolute_difference_as_percent_of_the_mean_size": 5.0, "mean_absolute_difference_in_changes_between_members_as_percent_of_their_mean_size": 7.5}, "RPBE against rev-vdW-DF2": {"on_each_member's_sign": {"agree": 8, "disagree": 2}, "on_each_pair's_order": {"agree": 42, "disagree": 3}, "mean_difference": 2.53, "mean_absolute_difference_as_percent_of_the_mean_size": 79.5, "mean_absolute_difference_in_changes_between_members_as_percent_of_their_mean_size": 37.3}}}]}